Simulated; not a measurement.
{"formula": "Nb", "space_group": "Im-3m", "property": "dilute substitutional solute", "of": {"solute": "Sn"}, "method": {"name": "r²SCAN supercell, relaxed in a fixed cell and corrected for its strain", "program": "dft", "known_error": "In pure non-magnetic metals, plain r²SCAN missed 22 measured heats of solution by 0.13 eV on average and up to 0.5, 32 changes of volume by 0.6 Å³ and up to 3.8, with transition metals' the worst, and 18 bindings with a vacancy by 0.07 eV and up to 0.2, and all three heats at saturation were 0.3 to 0.7 eV too high."}, "notes": ["One atom of Sn took the place of one of Nb in a supercell of 54 atoms that repeats every 9.9 Å, and the atoms were relaxed in the fixed cell.", "No site between the atoms was calculated. Each relaxation kept its starting symmetry, so a lower form with less would have been missed. Zero-point motion and the entropy of vibrations are left out."], "values": {"replaces": "Nb", "heat_of_solution_from_its_element_eV": -0.82, "heat_of_solution_at_saturation_eV": 0.09, "change_of_volume_Å3_per_solute_atom": 2.8, "strongest_binding_with_a_neighbouring_vacancy_eV": 0.48}, "structure": {"cell": {"a": 3.302}, "sites": [["Nb", "2a", 0, 0, 0]], "relaxed_in": "r²SCAN", "starting_structure": "a measured one from the Crystallography Open Database"}, "ground_state": {"method": "r²SCAN", "program": "dft", "energy_above_hull_meV_per_atom": 0, "magnetic_order": "none"}, "notes_on_the_results": {"notes": ["Its heat of solution is −0.82 eV, counted from grey Sn (space group Fd-3m), so dissolving it gives off heat. At saturation the heat is 0.09 eV, with a chemical potential, counted from the element at 0 K, of −0.90 eV for Sn, in equilibrium with solid Nb₃Sn from the Materials Project. The higher that is, the less dissolves. r²SCAN puts grey tin about 0.1 eV too low beside the metal, which raises a heat that is counted from it.", "Relaxing moves the nearest atoms: 14 Nb by between 0.03 Å inwards and 0.07 Å outwards. By the cell's stress and the host's bulk modulus, each atom of Sn would swell the crystal by 2.8 Å³, or 15% of a mean atom's volume. No moment was put on the solute.", "Its binding energy with a vacancy of Nb at 2.86 Å is 0.48 eV, so they attract. There the Sn moves 0.13 Å towards the empty site. With other neighbours it is 0.28 eV for Nb at 3.30 Å. Each is counted from the solute and the vacancy in cells of their own, with every cell corrected for its strain."]}, "run_times": {"this_property": ["Choice of a supercell: 4 s on 16 vCPUs (AMD EPYC).", "r²SCAN single point, 3 runs (1 atom, 6,912 k-points): 3 to 5 s each on 4 vCPUs (AMD EPYC), summing to 12 s.", "r²SCAN single point, 8 runs: from 23 s (54 atoms, 3×3×3 k-mesh, spin-polarised) to 91 s (53 atoms, 128 k-points) on 16 vCPUs (AMD EPYC), summing to 6.7 min.", "r²SCAN relaxation in a fixed cell, 8 runs (3×3×3 k-mesh): from 17 s (54 atoms, 4 steps) to 53 s (53 atoms, 6 steps) on 16 vCPUs (AMD EPYC), summing to 4.2 min.", "Together these used 2.9 vCPU-hours.", "Its runs, timed or not, include those on the perfect crystal, but not any shared ones behind its elements' energies and its competing phases."]}}